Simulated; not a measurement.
{"subject": "Si with Mg on 0.781% of the Si sites (3.9×10²⁰ cm⁻³)", "series": ["Dopants on 0.781% of the Si sites of Si (3.9×10²⁰ cm⁻³)", "Mg in Si"], "host": {"name": "Si", "space_group": "Fd-3m", "conventional_vectors_ang": {"a": [5.444, 0.0, 0.0], "b": [0.0, 5.444, 0.0], "c": [0.0, 0.0, 5.444]}, "about": "Its lattice was relaxed beforehand in our DFT code, with r²SCAN.", "conduction_edge_at": "0.83 of the way from Γ to X", "valence_edge_at": "Γ"}, "cell": {"about": "One neutral dopant in a periodic cell with the undoped lattice, so the dopants form an ordered array, all of them substitutional, with no pairs, clusters or compensating defects. It doesn't show whether so much can be dissolved, or how much of it would be active in a real sample. In particular, one neutral dopant can't form a negative DX centre by taking another's electron.", "formula": "Si127Mg", "nearest_dopants_apart_ang": 15.4, "vectors_ang": [[0.0, 10.889, 10.889], [10.889, 0.0, 10.889], [10.889, 10.889, 0.0]]}, "structure": {"method": "r²SCAN in VASP 6.6.1 (our patched build), on a k-mesh of 3×3×3, through Γ, with our own optimiser. PBEsol first relaxed 6 starts with no symmetry in a cell of 64 atoms: the dopant on its site, with its neighbours moved out or in, with a bond broken in either of two ways, and shaken. r²SCAN then relaxed the lowest few there, each with the symmetry that it nearly had, and the best once more with no symmetry and a bond stretched. The lowest, and up to three others that might be lower at this concentration, were then relaxed in this cell. A form with less symmetry is taken only if it's lower by about 0.03 eV. In r²SCAN, a dopant whose valence differs from the replaced atom's began with a moment, and unless one is given lost it, or was lower without it. A hybrid's own relaxation, which wasn't run, might trap a carrier that this leaves free.", "site": "Si site, beside 4 Si", "point_group": "-43m", "keeps_the_site's_symmetry": true, "dopant's_move_ang": 0.0, "bonds_ang": ["Si 2.551", "Si 2.551", "Si 2.551", "Si 2.551"], "moment_bohr_magnetons": 1.8, "the_replaced_atom's_bonds_ang": ["Si 2.357", "Si 2.357", "Si 2.357", "Si 2.357"], "atoms_near_the_dopant_ang": ["Mg 0.000 0.000 0.000", "Si -1.473 1.473 1.473", "Si 1.473 -1.473 1.473", "Si -1.473 -1.473 -1.473", "Si 1.473 1.473 -1.473", "Si 2.742 2.742 0.000", "Si -2.742 -2.742 0.000", "Si 2.742 0.000 2.742", "Si 0.000 -2.742 2.742", "Si -2.742 0.000 -2.742", "Si 0.000 2.742 -2.742", "Si 0.000 2.742 2.742", "Si -2.742 0.000 2.742", "Si -2.742 2.742 0.000", "Si 0.000 -2.742 -2.742", "Si 2.743 0.000 -2.742", "Si 2.742 -2.742 0.000"]}, "lattice_strain": {"method": "r²SCAN in VASP 6.6.1 (our patched build): the doped cell's stress, less the undoped cell's and corrected for the plane waves' cutoff and the forces left on its atoms, over the host's stiffness. This is the strain that would free the cell, to first order, averaged over the dopant's orientations. It includes the free carriers' own effect. The bands below are at the undoped lattice, and the gap's further change is the undoped host's under this strain, in r²SCAN.", "known_error": "Against measured lattices, for 17 dopants in Si, Ge, diamond, GaAs, GaSb and two oxides, the median error in the strain over the dopants' density was 0.25 Å³, or 9%, with every sign right, which passed our check. In those oxides, Nb's in SrTiO₃ was 1% too large, and Sn's in In₂O₃ 37% too small. It has no layered host.", "mean_linear_strain_percent": 0.146, "linear_strain_over_the_dopants'_density_ang3": 3.78, "gap's_further_change_eV": 0.007}, "bands": {"method": "Each method is a self-consistent run in VASP 6.6.1 (our patched build) on the structure above, with a Gaussian smearing of 0.08 eV and no spin–orbit coupling. Our own script unfolds its orbitals by projecting them on the host's Bloch states. A doped cell's band edge is where most of the weight of the host's edge state has gone, so the dopant's own states may lie in the gap beyond it. Where the dopant splits degenerate states, an edge or valley is the mean of those that fold onto one k-point of the cell. Changes are from the same cell with no dopant, and an edge's own shift is against the mean potential at the cores of the host's atoms beyond the dopant's neighbours. A share on an atom is that of the weight within all the atoms' spheres. Carriers count as free where over half of their orbital (or 35%, if that gives a whole number of them) lies on the host's few states nearest the edge, or nearly all on its nearest dozen, and the edge itself holds some. Two filled orbitals that share one such state evenly count as one. The plane waves reach 330 eV, with the PAW files Mg_GW and Si_GW. Levels are from the doped cell's valence edge, and their ranges are over the k-points that were run. The dopant's own are the states with over a quarter of their weight on it, within the energies that were looked at. For these levels, an edge that isn't well defined is taken as the undoped cell's, aligned by the potential at the cores, or, in a cell with no free carriers or partly filled band, as its lowest empty level, if that is higher.", "known_error": "Which of a dopant's carriers are bound, and its own levels, weren't checked against measurements, and one dopant in a cell can't be a mixture of charge states. Mo on 6.25% of In₂O₃'s In sites has no free electrons here in HSE06, though measured Mo-doped films have 2 to 5×10²⁰ cm⁻³. In our tests on F in ZnO and Al in Si, a cutoff of 620 eV with finer grids moved the meta-GGAs' change of gap, Fermi level and mass by at most 1%. For Al in 54 atoms of Si, a finer k-mesh moved HSE06's by 3%, 1% and under 1%. The array's shape matters. For 147 dopants in two shapes of cell, scaled to one concentration, r²SCAN's change of gap differed by a median of 0.012 eV (28% of it), and for one in ten by over 0.04 eV, or more than its own size.", "r²SCAN, a meta-GGA": {"k_mesh": "5×5×5, through Γ", "spin": "It was started with a moment, and the array's moments are all parallel. An edge's level is the two spins' mean.", "outcome": "The dopant mixes so strongly with the host's valence band that its holes are neither clearly free nor clearly bound, so they are given no number, Fermi level or mass.", "moment_bohr_magnetons": {"cell": 1.95, "in_the_dopant's_sphere": 0.06, "in_its_neighbours'": 0.37}, "undoped_gap_eV": 0.779, "conduction_edge": {"shift_eV": 0.032, "weight_kept_percent": 98, "on_the_dopant_percent": 0.2, "minority_spin_over_majority_eV": 0.01}, "valence_edge": {"note": "It isn't well defined, since the dopant spreads its weight over levels that lie well apart.", "split_in_the_minority_spin_between": [{"shift_eV": -0.168, "weight_percent": 64}, {"shift_eV": 0.457, "weight_percent": 34}]}, "impurity_bands_in_the_gap": [{"spin": "minority", "mean_eV": 0.33, "range_eV": [0.22, 0.46], "filled_percent": 6, "on_the_dopant_percent": 6, "on_its_neighbours_percent": 35, "can_hold_electrons": 2}], "energies_looked_at_eV": [-0.8, 2.8]}, "TASK, a meta-GGA made for band gaps": {"k_mesh": "5×5×5, through Γ", "spin": "It was started with a moment, and the array's moments are all parallel. An edge's level is the two spins' mean.", "outcome": "The dopant mixes so strongly with the host's valence band that its holes are neither clearly free nor clearly bound, so they are given no number, Fermi level or mass.", "moment_bohr_magnetons": {"cell": 1.93, "in_the_dopant's_sphere": 0.06, "in_its_neighbours'": 0.4}, "undoped_gap_eV": 1.024, "conduction_edge": {"shift_eV": 0.035, "weight_kept_percent": 97, "on_the_dopant_percent": 0.2, "minority_spin_over_majority_eV": 0.013}, "valence_edge": {"note": "It isn't well defined, since the dopant spreads its weight over levels that lie well apart.", "split_in_the_minority_spin_between": [{"shift_eV": -0.204, "weight_percent": 59}, {"shift_eV": 0.449, "weight_percent": 39}]}, "impurity_bands_in_the_gap": [{"spin": "minority", "mean_eV": 0.32, "range_eV": [0.2, 0.45], "filled_percent": 6, "on_the_dopant_percent": 5, "on_its_neighbours_percent": 35, "can_hold_electrons": 2}], "energies_looked_at_eV": [-0.9, 3.1]}, "LAK, a meta-GGA made for gaps and bonding": {"k_mesh": "5×5×5, through Γ", "spin": "It was started with a moment, and the array's moments are all parallel. An edge's level is the two spins' mean.", "outcome": "The dopant mixes so strongly with the host's valence band that its holes are neither clearly free nor clearly bound, so they are given no number, Fermi level or mass.", "moment_bohr_magnetons": {"cell": 2.0, "in_the_dopant's_sphere": 0.06, "in_its_neighbours'": 0.42}, "undoped_gap_eV": 1.136, "conduction_edge": {"shift_eV": 0.032, "weight_kept_percent": 98, "on_the_dopant_percent": 0.2, "minority_spin_over_majority_eV": 0.01}, "valence_edge": {"note": "It isn't well defined, since the dopant spreads its weight over levels that lie well apart.", "split_in_the_majority_spin_between": [{"shift_eV": -0.277, "weight_percent": 33}, {"shift_eV": 0.182, "weight_percent": 66}]}, "impurity_bands_in_the_gap": [{"spin": "majority", "mean_eV": 0.06, "range_eV": [0.01, 0.18], "filled_percent": 100, "on_the_dopant_percent": 4, "on_its_neighbours_percent": 26, "can_hold_electrons": 1}, {"spin": "minority", "mean_eV": 0.41, "range_eV": [0.31, 0.52], "filled_percent": 5, "on_the_dopant_percent": 6, "on_its_neighbours_percent": 37, "can_hold_electrons": 2}], "energies_looked_at_eV": [-1.3, 3.1]}, "no_result": {"HSE06": "It wasn't run in this cell."}}, "run_times": ["PBEsol relaxation of a doped cell in VASP, 6 runs (64 atoms): 275 to 480 s each on 8 vCPUs (Intel Xeon).", "r²SCAN relaxation of a doped cell in VASP (64 atoms): 146 s on 16 vCPUs (Intel Xeon).", "r²SCAN relaxation of a doped cell in VASP, 2 runs (64 to 128 atoms): 1,186 to 1,317 s each on 32 vCPUs (AMD EPYC, Intel Xeon).", "r²SCAN stress of the doped cell in VASP (128 atoms): 4,151 s on 32 vCPUs (AMD EPYC).", "r²SCAN stress of the undoped cell in VASP (128 atoms): 2,045 s on 32 vCPUs (AMD EPYC).", "r²SCAN bands of the doped cell in VASP (128 atoms): 2,866 s on 32 vCPUs (Intel Xeon).", "r²SCAN bands of the undoped cell in VASP (128 atoms): 1,024 s on 32 vCPUs (AMD EPYC).", "TASK bands of the doped cell in VASP (128 atoms): 2,465 s on 32 vCPUs (Intel Xeon).", "TASK bands of the undoped cell in VASP (128 atoms): 1,072 s on 32 vCPUs (Intel Xeon).", "LAK bands of the doped cell in VASP (128 atoms): 1,936 s on 32 vCPUs (AMD EPYC).", "LAK bands of the undoped cell in VASP (128 atoms): 982 s on 32 vCPUs (AMD EPYC)."]}